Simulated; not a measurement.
{"formula": "Ag2Ga2SeS3", "space_group": "C2", "property": "point defect", "of": {"defect": "S vacancy", "site": ["S", "4c", 0.249, 0.2322, 0.2919]}, "method": {"name": "DD-RSH-CAM supercell at one k-point, with the atoms held where r²SCAN left them after a search in PBEsol, and corrected for its size", "program": "VASP 6.6.1, with our DFT code for the band gap and the permittivities, and pydefect 0.10.1 for the correction", "known_error": "Seven anion vacancies' levels were 0.2 eV from measured ones on average."}, "notes": ["Only the nearest neighbours are listed, so longer bonds may be left out.", "The remaining notes are on the crystal's structure and ground state.", "r²SCAN puts Cu's and Ag's filled d levels too high, so such a compound's gap is typically 0.6 to 1.1 eV too narrow, and can close."], "caution": "Some of these results are doubtful; see the notes after them.", "structure": {"cell": {"a": 11.988, "b": 5.763, "c": 5.877, "beta": 118.54}, "sites": [["Ag", "4c", 0.135, 0, 0.871], ["Ga", "4c", 0.126, 0.4825, 0.3803], ["Se", "2a", 0, 0.7101, 0], ["S", "2b", 0, 0.2732, 0.5], ["S", "4c", 0.249, 0.2322, 0.2919]], "relaxed_in": "r²SCAN", "starting_structure": "a calculated one from the Materials Project"}, "values": {"host_band_gap_eV": 2.54, "stable_charges": [2, 0, -1, -2], "transition_levels": [{"charges": "+2/0", "above_valence_band_eV": 1.12, "below_conduction_band_eV": 1.43}, {"charges": "0/-1", "above_valence_band_eV": 2.1, "below_conduction_band_eV": 0.45}, {"charges": "-1/-2", "above_valence_band_eV": 2.52, "below_conduction_band_eV": 0.02}]}, "ground_state": {"method": "r²SCAN", "program": "our DFT code", "energy_above_hull_meV_per_atom": 3, "magnetic_order": "none"}, "notes_on_the_results": {"notes": ["Charges from +2 to −2 were calculated, in a supercell of 48 atoms whose images lie 10.6 Å apart. There, at one mean-value k-point, away from Γ, VASP relaxed 14 defect structures with PBEsol, and then, with r²SCAN, the best at each charge that the defect held. A relaxation stops, often at its first step in the second functional, once it is predicted to gain under 4 meV more in the first or 8 meV in the second, and that gain is counted. One that runs out of steps may have up to 50 meV left. The size correction (after Kumagai and Oba) uses a static permittivity of 9.4 to 9.6 by axis. Of two sites it is on the one that is lowest at a charge of +2, by 0.05 eV in PBEsol. Its other charges were started only there, and on another site its levels may differ.", "VASP then ran DD-RSH-CAM on six of the defect's structures and on the perfect cell, with the atoms held. Those are the states that were stable in r²SCAN or might become so, and the hybrid hasn't tested any other charge. The valence-band top is the perfect cell's highest level, moved by r²SCAN's step from its k-point to the true top, and the gap of 2.5 eV is DD-RSH-CAM's by our DFT code. DD-RSH-CAM's share of exact exchange falls from 100% at short range to 15% at long range, which is the inverse of the crystal's electronic permittivity, and is half way between at 0.4 Å.", "As the Fermi level rises through the gap, the defect's charge goes from +2 to 0, then −1, then −2. (+2/0) lies 1.12 eV above the valence-band top and 1.43 eV below the conduction-band bottom. It takes more than one electron at once (negative U), and there the charge +1 lies 0.69 eV higher. (0/−1) lies 2.10 eV above the valence-band top and 0.45 eV below the conduction-band bottom. (−1/−2) lies 2.52 eV above the valence-band top and 0.02 eV below the conduction-band bottom.", "Counting from the valence-band top, the study from r²SCAN's energies, in HSE06's gap of 2.0 eV, has (+2/0) at 0.62 eV; (0/−1) at 1.64 eV. That puts (+2/0) 1.41 eV and (0/−1) 0.39 eV below HSE06's conduction-band bottom.", "At a charge of +2, its 2 nearest Ga (at first 2.29 Å away) move about 0.85 Å outwards, and its 2 nearest Ag (at first 2.55 Å away) move about 0.65 Å outwards. At a charge of 0, one Ag atom nearby moves 1.2 Å towards the site, and then has 1 Ag at 2.68 Å, 1 Se at 2.70 Å, 2 Ga at 2.83 to 2.87 Å and 1 S at 2.83 Å, while one other Ag atom moves 1.1 Å towards the site. At a charge of −1, with one unpaired electron and 53% of the atoms' spin on two Ga and one Se, one Ag atom nearby moves 1.3 Å towards the site, and then has 1 Ag at 2.69 Å, 1 Se at 2.71 Å, 2 Ga at 2.72 to 2.83 Å and 1 S at 2.86 Å, while one other Ag atom moves 1.2 Å towards the site. At a charge of −2, one Ag atom nearby moves 1.3 Å towards the site, and then has 2 Ga at 2.63 to 2.81 Å, 2 Ag at 2.70 to 3.34 Å, 1 Se at 2.71 Å and 1 S at 2.90 Å, while one other Ag atom moves 1.2 Å towards the site.", "That near the conduction-band bottom, and at so high a charge, (−1/−2) may not lie in the gap at all, given the error of the correction for the cell's size."]}, "run_times": {"this_property": ["Our DFT code, r²SCAN DFPT permittivity and Born charges with their ground state (8 atoms, 128 k-points, 726-point k-mesh for the density and further k-points of its own for the field's response): 1.9 min on 16 vCPUs (AMD EPYC).", "Our DFT code, RPA@r²SCAN dielectric matrix at one q-point with its ground state (8 atoms, 4 k-points, 744 empty bands, 150 eV screening cutoff): 15 s on 16 vCPUs (AMD EPYC).", "Our DFT code, DD-RSH-CAM single point (8 atoms, 100 k-points): 98 s on 16 vCPUs (AMD EPYC).", "Our DFT code, DD-RSH-CAM's screened stand-in single point with band energies (8 atoms, 100 k-points, bands at 3 k-points): 1.9 min on 16 vCPUs (AMD EPYC).", "Our DFT code, r²SCAN single point (8 atoms, 60 k-points): 12 s on 4 vCPUs (AMD EPYC).", "Our DFT code, HSE06 single point with band energies (8 atoms, 100 k-points, bands at 3 k-points): 99 s on 16 vCPUs (AMD EPYC).", "Our DFT code, r²SCAN single point with band energies (8 atoms, 5×5×5 k-mesh, bands at 4 k-points): 16 s on 4 vCPUs (AMD EPYC).", "Our DFT code, r²SCAN DFPT Γ-point phonons, permittivity and Born charges with their ground state (8 atoms, 128 k-points, 726-point k-mesh for the density and further k-points of its own for the field's response): 2.3 min on 16 vCPUs (AMD EPYC).", "pydefect, finite-size charge corrections, 23 runs: 2 to 4 s each on 4 vCPUs, summing to 67 s.", "Its runs, timed or not, include those on the perfect crystal, and the semilocal search for the defect's structures."]}}